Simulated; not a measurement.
{"formula": "Sr3GdRhO6", "space_group": "R-3c", "property": "band gap and magnetic moments under pressure", "method": {"name": "r²SCAN, from cells of slightly less and more volume with the shape and atoms relaxed, at 0 K", "program": "dft", "known_error": "In our tests of r²SCAN on nine mostly stiff crystals without moments, the gap's dE/d ln V was on average 1.0 eV from the measured one and its dE/dP 7 meV per GPa, though a soft crystal's error per GPa can be many times that, and those tests say nothing of a magnet's slopes."}, "notes": ["The remaining notes are on the crystal's structure and ground state.", "The gap in r²SCAN is typically 20 to 30% too narrow, by our tests.", "r²SCAN can choose the wrong magnetic order, or give one to a crystal that really has none."], "caution": "Some of these results are doubtful; see the notes after them.", "values": {"gap_slope_with_pressure_meV_per_GPa": 10.8, "gap_slope_with_log_volume_eV": -1.25, "least_direct_gap_slope_with_log_volume_eV": -0.98, "log_moment_slope_with_log_volume": 0.02, "hydrostatic_bulk_modulus_GPa": 116}, "structure": {"cell": {"a": 9.793, "c": 11.413}, "sites": [["Sr", "18e", 0.3697, 0, 0.25], ["Gd", "6a", 0, 0, 0.25], ["Rh", "6b", 0, 0, 0], ["O", "36f", 0.0231, 0.1805, 0.3896]], "relaxed_in": "r²SCAN", "starting_structure": "a calculated one from the Materials Project"}, "ground_state": {"method": "r²SCAN", "program": "dft", "energy_above_hull_meV_per_atom": 0, "band_gap_eV": 2.48, "magnetic_order": "ferromagnetic", "kind_of_order_is_decided_in_this_method": false}, "notes_on_the_results": {"notes": ["With 2% less and more volume (steps of 0.02 in ln V), and the shape and atoms relaxed, in the same magnetic order, the pressure changes by +2.41 and −2.21 GPa, which is a bulk modulus of 116 GPa. Each 1% of volume changes a by 0.39% and c by 0.23%.", "The r²SCAN gap changes by +24 meV when squeezed and by −26 meV when stretched, so dE/d ln V is −1.25 eV and dE/dP is 10.8 meV per GPa.", "The least direct gap changes by +19 meV when squeezed and by −20 meV when stretched, so its dE/d ln V is −0.98 eV and its dE/dP is 8.5 meV per GPa.", "The integral of the spin density's size, which is 0.65 μB per atom, changes by −0.03% when squeezed and by +0.03% when stretched, so d ln m/d ln V is 0.02. The net moment doesn't change.", "A slope of under 1 eV in the volume is within the method's error, so even its sign is unsure.", "The remaining notes are on the crystal's structure and ground state.", "The magnetic order is undecided, since the lowest states are too close to rank with confidence.", "The gap depends on the order: in r²SCAN and on the same k-points, another state, with opposed spins and no net moment, has a gap that is 0.05 eV wider."]}, "run_times": {"this_property": ["r²SCAN relaxation in a fixed cell, 5 runs (22 atoms, 128 k-points, spin-polarised): from 19 s (1 step) to 42 s (3 steps) on 16 vCPUs (AMD EPYC), summing to 2.4 min.", "r²SCAN single point with band energies, 3 runs (22 atoms, 128 k-points, bands at 26 k-points, spin-polarised): 24 to 26 s each on 16 vCPUs (AMD EPYC), summing to 75 s.", "Together these used 59 vCPU-minutes."]}}